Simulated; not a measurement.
{"formula": "Zr3Mn2Au", "space_group": "P4/mmm", "property": "electric field gradients and quadrupole couplings", "method": {"name": "r²SCAN", "program": "dft", "known_error": "These runs use the DFT code's usual PAW data, as the ground state did."}, "notes": ["The gradients are for atoms at rest. Vzz is the tensor's principal value of largest size. A coupling is the size of eQVzz/h, for the isotope's tabulated quadrupole moment Q (Stone, IAEA, INDC(NDS)-0833, 2021). A site's number counts its element's sites in the structure's order.", "Spin–orbit coupling is left out, which can move the gradients at and beside Au. In our tests it moved some heavy elements' by next to nothing, and Bi's in Bi₂Se₃ by over half.", "The gradients are those of the magnetic state, whose order, uneven filling of the orbitals or slight distortion can give a site a gradient or an asymmetry that the structure's symmetry forbids. Where it makes a site's atoms differ, the largest is given. An NQR line leaves out the hyperfine field of that order, which would split it.", "The remaining notes are on the crystal's structure and ground state.", "r²SCAN can give a metal moments that are too large, or that the real one lacks, and can choose the wrong order.", "r²SCAN's large moments on Mn made several metals' volumes over 5% too large in our tests."], "caution": "Some of these results are doubtful; see the notes after them.", "values": {"sites": {"Zr1": {"Vzz_1e21_V_per_m2": -2.97, "asymmetry": 0.0, "isotope": "91Zr", "quadrupole_coupling_size_MHz": 12.7, "highest_NQR_line_MHz": 3.8}, "Zr2": {"Vzz_1e21_V_per_m2": -0.16, "asymmetry": 0.0, "isotope": "91Zr", "quadrupole_coupling_size_MHz": 0.675, "highest_NQR_line_MHz": 0.202}, "Mn": {"Vzz_1e21_V_per_m2": -0.75, "asymmetry": 0.0, "isotope": "55Mn", "quadrupole_coupling_size_MHz": 5.99, "highest_NQR_line_MHz": 1.8}, "Au": {"Vzz_1e21_V_per_m2": -23.2, "asymmetry": 0.0, "Vzz_axis": "along c", "isotope": "197Au", "quadrupole_coupling_size_MHz": 307, "highest_NQR_line_MHz": 154}}}, "structure": {"cell": {"a": 3.145, "c": 11.689}, "sites": [["Zr", "1a", 0, 0, 0], ["Zr", "2g", 0, 0, 0.328], ["Mn", "2h", 0.5, 0.5, 0.1654], ["Au", "1d", 0.5, 0.5, 0.5]], "relaxed_in": "r²SCAN", "starting_structure": "a guess, made by putting other elements into a known structure and scaling its cell"}, "ground_state": {"method": "r²SCAN", "program": "dft", "energy_above_hull_meV_per_atom": 96, "magnetic_order": "ferrimagnetic"}, "notes_on_the_results": {"notes": ["By Löwdin's projections in the DFT code, Au's d orbitals hold 9.57 electrons, and dxy + dx²−y² − (dxz + dyz)/2 − dz² is +0.03, with z along the axis of Vzz. These counts move charge from anions to cations, so they compare only between sites with like neighbours, and to about 0.03 electron. A positive imbalance makes Vzz more positive, but uneven p orbitals, which aren't counted, often outweigh it.", "The gradient at Au is less sure than the known error says. Those of linear gold(I) were 11 to 38% too small, and those of square-planar gold(III) up to 1.9 mm/s off, most of all where the measured one is near zero.", "At Zr1, Zr2 and Mn, a coarser mesh of k-points may change the gradient by up to a quarter, or by 0.04 × 10²¹ V/m² where it is small.", "The remaining notes are on the crystal's structure and ground state.", "The crystal's relaxation moved far from the starting structure."]}, "run_times": {"this_property": ["r²SCAN single point with electric field gradients (6 atoms, 3,240 k-points, spin-polarised): 2.7 min on 4 vCPUs (Intel Xeon).", "r²SCAN single point with electric field gradients on a coarser k-mesh as a check (6 atoms, 1,568 k-points, spin-polarised): 52 s on 4 vCPUs (Intel Xeon).", "r²SCAN single point (6 atoms, 968 k-points, spin-polarised): 83 s on 4 vCPUs (AMD EPYC).", "Together these used 20 vCPU-minutes."]}}